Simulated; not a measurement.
{"formula": "BaSn3O4", "space_group": "P-62c", "property": "Seebeck coefficient against doping and temperature", "of": {"carriers": "holes"}, "method": {"name": "Boltzmann equation at a constant relaxation time, on r²SCAN's bands with spin–orbit coupling", "program": "The DFT code and BoltzTraP2 26.3.1"}, "notes": ["BoltzTraP2 interpolated the bands from 64 k-points that symmetry leaves distinct, and misses further points near the edges by about 2 meV.", "Each mass is that of one parabolic band with as many holes and the same conductivity or Seebeck coefficient.", "The values without an axis are for grains of all orientations side by side.", "While one sign of carrier conducts, the coefficient depends on how the relaxation time changes with energy, and not on its length. The second set of values has scattering in proportion to the density of states, which in doped crystals missed measurements by more, nearly always falling short, and sometimes had the wrong sign.", "The highest power factor is sought among the dopings of 10¹⁷ to 10²¹ per cm³ that give the coefficient the carriers' own sign, and leave the Fermi level within 0.5 eV of the gap.", "Doping only moves the Fermi level in the static crystal's bands, which is crude at 10²¹ per cm³. Phonon drag and polarons are left out, and whether the crystal can be so doped or so heated isn't calculated.", "The remaining notes are on the crystal's structure and ground state.", "The gap in r²SCAN is typically 20 to 30% too narrow, by our tests."], "caution": "Some of these results are doubtful; see the notes after them.", "values": {"net_doping_per_cm3": [1e+18, 1e+19, 1e+20, 1e+21], "seebeck_coefficient_microvolt_per_K": {"300 K": [567, 369, 180, 48], "600 K": [651, 453, 258, 89], "900 K": [698, 500, 303, 120]}, "seebeck_coefficient_with_scattering_by_density_of_states_microvolt_per_K": {"300 K": [519, 322, 141, 13], "600 K": [600, 402, 208, 37], "900 K": [644, 446, 249, 64]}, "seebeck_coefficient_by_axis_microvolt_per_K": {"a": {"300 K": [566, 368, 179, 44], "600 K": [646, 448, 253, 80], "900 K": [690, 491, 294, 107]}, "c": {"300 K": [569, 372, 184, 56], "600 K": [660, 463, 268, 106], "900 K": [715, 516, 320, 141]}}, "conductivity_over_relaxation_time_1e18_per_ohm_m_s": {"300 K": [0.025, 0.25, 2.5, 21], "600 K": [0.023, 0.23, 2.3, 19], "900 K": [0.02, 0.2, 2.0, 16]}, "conductivity_over_relaxation_time_by_axis_1e18_per_ohm_m_s": {"a": {"300 K": [0.026, 0.26, 2.6, 21], "600 K": [0.024, 0.24, 2.4, 19], "900 K": [0.02, 0.2, 2.0, 15]}, "c": {"300 K": [0.023, 0.23, 2.3, 22], "600 K": [0.022, 0.22, 2.2, 20], "900 K": [0.021, 0.2, 2.0, 18]}}, "fermi_level_below_the_valence_band_top_eV": {"300 K": [-0.1, -0.04, 0.03, 0.19], "600 K": [-0.27, -0.15, -0.02, 0.18], "900 K": [-0.45, -0.27, -0.09, 0.14]}, "conductivity_mass_in_electron_masses": {"300 K": [1.1, 1.1, 1.1, 1.3], "600 K": [1.2, 1.2, 1.2, 1.5], "900 K": [1.4, 1.4, 1.4, 1.7]}, "seebeck_mass_in_electron_masses": {"300 K": [1.8, 1.8, 1.7, 1.6], "600 K": [1.7, 1.7, 1.7, 1.6], "900 K": [1.6, 1.6, 1.6, 1.5]}, "highest_power_factor_over_relaxation_time_1e10_W_per_m_K2_s": {"300 K": 8.5, "600 K": 20, "900 K": 27}, "doping_at_that_power_factor_per_cm3": {"300 K": 2e+20, "600 K": 4e+20, "900 K": 5e+20}, "seebeck_coefficient_at_that_power_factor_microvolt_per_K": {"300 K": 141, "600 K": 158, "900 K": 174}, "gap_of_these_bands_eV": 2.17}, "structure": {"cell": {"a": 7.706, "c": 6.069}, "sites": [["Ba", "2c", "1/3", "2/3", 0.25], ["Sn", "6h", 0.3464, 0.162, 0.25], ["O", "2d", "2/3", "1/3", 0.25], ["O", "6g", 0.3832, 0, 0]], "relaxed_in": "r²SCAN", "starting_structure": "a calculated one, made by putting other elements into a structure from the Materials Project or the Crystallography Open Database and relaxing it with the learned potential PET-OMat"}, "ground_state": {"method": "r²SCAN", "program": "dft", "energy_above_hull_meV_per_atom": 33, "magnetic_order": "none"}, "notes_on_the_results": {"notes": ["The bands have a gap of 2.17 eV, against a gap of 2.18 eV without spin–orbit coupling.", "Within 0.3 eV of their top, the valence bands have maxima at Γ (one valley, shared by 2 bands)."], "on_the_method": {"known_error": "In our only tests with gaps over 1 eV in r²SCAN, on three oxides and TiCoSb, whose gaps reach 2.2 eV, it fell short of all 14 measured coefficients, typically by a third."}}, "run_times": {"this_property": ["r²SCAN+SOC single point with band energies, 3 runs (16 atoms, 36 k-points): from 31 s (bands at 18 k-points) to 57 s (bands at 50 k-points) on 16 vCPUs (AMD EPYC), summing to 2.0 min.", "BoltzTraP2, band interpolation and Boltzmann transport (16 atoms, 20 bands, 64 irreducible k-points): 5 s on 4 vCPUs (AMD EPYC).", "BoltzTraP2, band interpolation and search for valleys (16 atoms, 20 bands, 64 irreducible k-points): 3 s on 4 vCPUs (AMD EPYC).", "Together these used 33 vCPU-minutes."]}}